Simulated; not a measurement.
{"material": "amorphous Sn₅₉Mg₂₁Si₂₀ oxide", "nominal_atomic_percent": {"Mg": 7.53, "O": 64.16, "Si": 7.17, "Sn": 21.15}, "how_its_cells_were_made": "The learned potential PET-MAD-S 1.6 cooled 6 melts of about 99 atoms (starting temperature 3200 to 3700 K) at 70 to 81 K/ps, with its pressure corrected to DFT's, to 45% of their starting temperature, and then to 300 K in a few ps. VASP, in r²SCAN+rVV10 without spin, then relaxed each glass's atoms and volume at 0 K. Springs kept the hot anions from pairing. So fast a quench leaves more disorder than a real glass has, and the composition may really crystallise or unmix.", "cell": "Number 2 of 6. One cell's values scatter about the glass's.", "atoms_in_the_cell": {"Mg": 7, "O": 63, "Si": 7, "Sn": 21}, "structure": {"method": "A learned potential's quench, last relaxed in r²SCAN+rVV10 by our DFT code.", "cubic_cell_side_angstrom": 10.789, "positions_angstrom": {"Mg": [[9.21, 9.76, 5.61], [3.06, 4.84, 7.86], [2.37, 3.66, 0.5], [6.72, 8.69, 8.87], [1.71, 1.06, 2.88], [3.59, 1.73, 5.92], [4.48, 2.66, 9.41]], "O": [[4.55, 6.13, 6.77], [0.76, 2.91, 4.15], [3.24, 9.68, 8.24], [6.21, 4.98, 0.27], [8.7, 8.48, 3.78], [1.96, 5.22, 5.89], [1.6, 7.9, 0.7], [8.68, 1.27, 10.55], [0.24, 1.03, 9.47], [10.59, 0.33, 2.04], [10.34, 5.13, 2.03], [7.96, 0.13, 2.13], [4.42, 1.53, 7.68], [1.78, 8.29, 6.33], [1.71, 1.79, 6.68], [4.94, 0.35, 5.3], [5.66, 10.54, 9.27], [6.35, 4.1, 5.89], [6.78, 7.12, 1.84], [4.17, 3.4, 0.51], [5.55, 8.81, 7.24], [7.3, 10.05, 6.02], [9.79, 7.9, 6.03], [2.29, 4.72, 2.57], [9.35, 0.54, 4.38], [6.1, 3.7, 2.4], [4.85, 4.52, 8.79], [10.37, 5.72, 4.57], [9.23, 8.78, 0.54], [1.15, 0.06, 4.65], [8.39, 7.67, 8.94], [7.39, 4.94, 8.72], [9.24, 2.43, 2.42], [4.19, 6.69, 1.91], [5.94, 9.51, 3.21], [1.54, 7.51, 3.72], [3.96, 9.14, 10.76], [2.47, 3.34, 9.12], [3.81, 3.69, 6.11], [8.42, 10.06, 9.01], [5.38, 1.11, 1.6], [0.28, 6.15, 7.99], [2.79, 6.78, 8.63], [9.98, 0.37, 6.91], [6.34, 2.45, 10.5], [3.26, 0.82, 9.96], [3.05, 10.23, 2.94], [3.33, 2.06, 3.9], [10.24, 3.57, 10.63], [1.51, 2.15, 1.26], [8.03, 5.19, 3.64], [6.65, 9.32, 0.44], [3.99, 8.49, 5.19], [0.05, 8.74, 9.21], [9.23, 3.01, 5.31], [8.61, 5.54, 6.59], [9.47, 3.15, 8.05], [1.41, 5.36, 0.18], [7.34, 1.7, 7.56], [5.73, 7.03, 9.63], [9.92, 6.14, 10.35], [4.57, 5.17, 4.26], [6.57, 6.98, 4.78]], "Si": [[6.0, 5.37, 9.49], [4.94, 4.87, 5.85], [5.7, 3.51, 0.85], [10.59, 4.97, 0.47], [3.99, 10.21, 9.57], [9.31, 8.84, 9.71], [9.26, 0.84, 2.83]], "Sn": [[2.14, 6.61, 2.05], [6.12, 5.6, 3.04], [10.53, 1.75, 0.56], [9.77, 4.03, 3.6], [3.65, 7.95, 7.21], [2.23, 9.2, 4.48], [5.92, 0.33, 7.17], [9.14, 1.18, 8.54], [5.22, 7.81, 0.67], [7.98, 3.59, 6.82], [0.63, 6.67, 6.0], [4.73, 0.45, 3.28], [7.9, 8.84, 2.03], [2.6, 3.99, 4.37], [0.0, 1.55, 5.55], [1.95, 1.53, 8.61], [1.14, 7.16, 9.71], [8.61, 6.73, 4.86], [9.14, 5.89, 8.5], [6.84, 0.6, 0.34], [5.96, 8.86, 5.1]]}}, "density": {"method": "The volume that VASP's r²SCAN+rVV10 gave after the learned potential's quench.", "known_error": "It was 4% from the measured density (root mean square) in 45 oxide glasses and dense films.", "g_per_cm3": 5.11}, "thermal_conductivity": {"method": "Calculated by the harmonic theory of Allen and Feldman, in r²SCAN+rVV10 without spin, by our plane-wave PAW DFT code. That relaxed the cell's atoms again at its volume, to 0.003 eV/Å, and found its force constants by perturbation theory, at 500 eV and Γ. They were interpolated to 4×4×4 wavevectors, with the long-ranged forces of the Born charges. A mode's diffusivity sums its couplings to the others by the heat flux, and we gave that sum's delta function a Gaussian's standard deviation of 1.2 meV, which is four spacings of the lower half of the modes. The modes have Bose–Einstein statistics, and the structure is frozen at every temperature. Anharmonicity, the long free paths of sound waves, any electrons' heat and a film's interfaces are left out.", "known_error": "It usually reads low, and it failed its check on films. For about 55 bulk oxide glasses at room temperature, it gave a median 0.8 of the measured value, and 0.65 to 1.1 for eight in ten. About a quarter of those were measured as diffusivities, which we multiplied by our own heat capacities. For 19 oxide and nitride films the median was 0.8 too, but that range was 0.5 to 1.6, and it predicted the changes between one laboratory's films no better than assuming none. In–Zn and In–Ga–Zn oxides read 0.45 to 0.75, and no oxide of Hf or Zr could be checked. Other temperatures are nearly unchecked, and the cold values can be much lower still, as Si₃N₄'s was at 100 K.", "at_300_k_w_per_m_k": 0.724, "along_x_y_and_z_at_300_k_w_per_m_k": [0.72, 0.742, 0.71], "by_temperature_w_per_m_k": {"100 K": 0.388, "150 K": 0.523, "200 K": 0.615, "250 K": 0.679, "300 K": 0.724, "400 K": 0.78, "500 K": 0.811, "600 K": 0.83}}, "dielectric_response": {"method": "Perturbation theory in r²SCAN+rVV10 by our DFT code, on a shifted 2×2×2 mesh, with the ions' part from the harmonic modes at Γ. One soft mode can dominate that part in a cell.", "known_error": "These weren't themselves checked against measurements. In 356 oxide cells both constants were a median 2% above those of a method in VASP, whose static constant erred by about 25% against measured oxides. That one was 1.6 to 1.8 times too high for five of nine films with much La or Zr, and only 0.4 to 0.6 of the four highest measured constants, those of Nb₂O₅, SrTa₂O₆, LaLuO₃ and a bismuth borate.", "electronic_dielectric_constant": 3.55, "static_dielectric_constant": 11.8, "mean_born_charges_e": {"Mg": 2.11, "O": -1.92, "Si": 3.26, "Sn": 3.98}}, "run_times": ["r²SCAN+rVV10 relaxation, perturbation theory with a field and Allen–Feldman sums in our DFT code (98 atoms): 762 s on 16 vCPUs (Intel Xeon)."]}